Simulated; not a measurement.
{"formula": "Ba3Sr4Ag2", "space_group": "C2/m", "property": "electric field gradients and quadrupole couplings", "method": {"name": "r²SCAN", "program": "dft", "known_error": "These runs use the DFT code's usual PAW data, as the ground state did."}, "notes": ["The gradients are for atoms at rest. Vzz is the tensor's principal value of largest size. A coupling is the size of eQVzz/h, for the isotope's tabulated quadrupole moment Q (Stone, IAEA, INDC(NDS)-0833, 2021). A site's number counts its element's sites in the structure's order.", "The gradients are those of the magnetic state, whose order, uneven filling of the orbitals or slight distortion can give a site a gradient or an asymmetry that the structure's symmetry forbids. Where it makes a site's atoms differ, the largest is given. An NQR line leaves out the hyperfine field of that order, which would split it.", "The remaining notes are on the crystal's structure and ground state.", "r²SCAN can give a metal moments that are too large, or that the real one lacks, and can choose the wrong order."], "caution": "Some of these results are doubtful; see the notes after them.", "values": {"sites": {"Ba1": {"Vzz_1e21_V_per_m2": -3.48, "asymmetry": 0.53, "isotope": "137Ba", "quadrupole_coupling_size_MHz": 19.9, "highest_NQR_line_MHz": 10.4}, "Ba2": {"Vzz_1e21_V_per_m2": -0.93, "asymmetry": 0.35, "Vzz_axis": "at 26° to its shortest bond (to Ag)", "isotope": "137Ba", "quadrupole_coupling_size_MHz": 5.32, "highest_NQR_line_MHz": 2.71}, "Sr1": {"Vzz_1e21_V_per_m2": 3.88, "asymmetry": 0.93, "isotope": "87Sr", "quadrupole_coupling_size_MHz": 28.6, "highest_NQR_line_MHz": 4.42}, "Sr2": {"Vzz_1e21_V_per_m2": 3.57, "asymmetry": 0.3, "isotope": "87Sr", "quadrupole_coupling_size_MHz": 26.3, "highest_NQR_line_MHz": 4.36}, "Ag": {"Vzz_1e21_V_per_m2": 5.06, "asymmetry": 0.14}}}, "structure": {"cell": {"a": 19.535, "b": 4.606, "c": 10.799, "beta": 111.07}, "sites": [["Ba", "2a", 0, 0, 0], ["Ba", "4i", 0.3812, 0, 0.218], ["Sr", "4i", 0.0955, 0, 0.4354], ["Sr", "4i", 0.301, 0, 0.7746], ["Ag", "4i", 0.2745, 0, 0.448]], "relaxed_in": "r²SCAN", "starting_structure": "a calculated one from the Alexandria database"}, "ground_state": {"method": "r²SCAN", "program": "dft", "energy_above_hull_meV_per_atom": null, "magnetic_order": "antiferromagnetic"}, "notes_on_the_results": {"notes": ["At Sr1, Sr2 and Ag, a coarser mesh of k-points may change the gradient by up to a quarter, or by 0.04 × 10²¹ V/m² where it is small.", "Where the asymmetry is near 1, Vzz's sign and axis say little.", "The remaining notes are on the crystal's structure and ground state.", "Against the structure on which the magnetic orders were first compared, the lowest one's relaxation strains the crystal by up to 2.4% and shifts atoms by up to 0.13 Å.", "We don't give the energy above the hull, which is in doubt."]}, "run_times": {"this_property": ["r²SCAN single point with electric field gradients, 3 runs (18 atoms, 210 k-points, spin-polarised): 4.5 to 7.4 min each on 16 vCPUs (Intel Xeon), summing to 19 min.", "r²SCAN search for the lowest filling of the orbitals with electric field gradients (18 atoms, 210 k-points, spin-polarised): 22 min on 16 vCPUs (Intel Xeon).", "r²SCAN single point with electric field gradients on a coarser k-mesh as a check, 3 runs (18 atoms, 108 k-points, spin-polarised): 2.4 to 5.0 min each on 16 vCPUs (Intel Xeon), summing to 11 min.", "r²SCAN search for the lowest filling of the orbitals with electric field gradients on a coarser k-mesh as a check (18 atoms, 108 k-points, spin-polarised): 24 min on 16 vCPUs (Intel Xeon).", "Together these used 20 vCPU-hours."]}}